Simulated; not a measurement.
{"formula": "CaNiAuSi2", "space_group": "I-4m2", "property": "relaxed structure and formation energy", "method": {"name": "r²SCAN", "program": "our DFT code", "known_error": "On alloys and other crystals with few anions or none in our tests, it missed measured formation enthalpies by 0.05 eV per atom and volumes by 1.5% on average. Its competing phases and elements may have used any of our builds. Put on one zero, their energies agreed within 0.13 meV per atom in nine of ten, but about one magnetic run in fifty ended in another state."}, "notes": ["A learned potential took the relaxation's first steps, and DFT finished it. No distortion of lower symmetry was looked for, except any that an order of spins or orbitals brings, so the crystal may be unstable against one.", "The values with spin–orbit coupling rest on a further run, with no atom moved. All the others leave it out. In our tests on six compounds, our DFT code and VASP differed by 0.01 eV per atom on average in the coupling's effect on the formation energy.", "The hull is built from a list of measured and predicted phases of these elements, in the same method. Most of those were relaxed by a learned potential and then loosely by DFT, which in a few left the potential's cell as it was.", "In our tests the cohesive energies of 22 transition metals missed by 0.4 eV per atom on average, and a compound carries its elements' errors in proportion.", "The states at the Fermi level are averaged over about 0.1 eV.", "The formation energy is relative to fcc Ca, ferromagnetic fcc Ni, fcc Au and diamond Si.", "Our list of phases has no other structure of this formula, so none was compared."], "values": {"formation_energy_eV_per_atom": -0.532, "energy_above_hull_meV_per_atom": 105, "cohesive_energy_eV_per_atom": 4.43, "band_gap_eV": 0.0, "states_at_fermi_level_per_eV_per_atom": 0.5, "unenhanced_sommerfeld_coefficient_mJ_per_K2_per_mol_of_atoms": 1.17, "density_g_per_cm3": 6.89, "volume_Å3_per_atom": 16.96, "magnetic_order": "none", "formation_energy_with_spin_orbit_eV_per_atom": -0.549, "band_gap_with_spin_orbit_eV": 0.0, "states_at_fermi_level_with_spin_orbit_per_eV_per_atom": 0.5, "dimensions_of_bonding": 3, "is_polar": false, "nearest_neighbours_Å": {"Si–Si": 2.38, "Au–Si": 2.44, "Ni–Si": 2.44, "Ca–Si": 3.16}, "neighbours": {"Ca": "8 Si at 3.16 Å, 4 Ni at 3.22 Å and 4 Au at 3.22 Å [2 more Si at 3.76 Å]", "Ni": "4 Si at 2.44 Å, 4 Au at 2.93 Å and 4 Ca at 3.22 Å", "Au": "4 Si at 2.44 Å, 4 Ni at 2.93 Å and 4 Ca at 3.22 Å", "Si": "1 Si at 2.38 Å, 2 Ni at 2.44 Å, 2 Au at 2.44 Å and 4 Ca at 3.16 Å [1 more Ca at 3.76 Å]"}, "lowest_mixture_of_other_formulas": [{"formula": "CaAuSi", "space_group": "Imm2", "share_of_atoms": 0.6, "formation_energy_eV_per_atom": -0.744, "structure_is_from": "OQMD"}, {"formula": "NiSi", "space_group": "Pnma", "share_of_atoms": 0.4, "formation_energy_eV_per_atom": -0.475, "structure_is_from": "the Materials Project"}], "energy_above_that_mixture_meV_per_atom": 105}, "structure": {"cell": {"a": 4.141, "c": 9.89}, "sites": [["Ca", "2a", 0, 0, 0], ["Ni", "2c", 0, 0.5, 0.25], ["Au", "2d", 0, 0.5, 0.75], ["Si", "4e", 0, 0, 0.3799]], "relaxed_in": "r²SCAN", "before_relaxation": {"source": "a calculated one from the Open Quantum Materials Database", "space_group": "I-4m2", "cell": {"a": 4.171, "c": 9.938}, "sites": [["Ca", "2a", 0, 0, 0], ["Ni", "2c", 0, 0.5, 0.25], ["Au", "2d", 0, 0.5, 0.75], ["Si", "4e", 0, 0, 0.3807]]}}, "notes_on_the_results": {"notes": ["No lower state came from starting with parallel or opposed spins. The first, coarse run had moments, which died in the relaxation."]}, "run_times": {"relaxation_and_ground_state": ["The learned potential PET-OMat, first guess at the structure, which DFT may not use (5 atoms): 10 s on 4 vCPUs (AMD EPYC).", "Our DFT code, r²SCAN single point, 11 runs: from 6 s (5 atoms, 400 k-points, light settings) to 33 s (10 atoms, 196 k-points, spin-polarised, light settings) on 4 vCPUs, summing to 2.5 min.", "Our DFT code, r²SCAN single point (10 atoms, 256 k-points, spin-polarised, light settings): 15 s on 16 vCPUs (Intel Xeon).", "Our DFT code, r²SCAN relaxation, 3 runs (5 atoms, 4 steps): from 22 s (512 k-points, spin-polarised) to 34 s (1,125 k-points) on 4 vCPUs (Intel Xeon), summing to 84 s.", "Our DFT code, r²SCAN single point with band energies (5 atoms, 512 k-points, bands at 284 k-points): 13 s on 4 vCPUs (AMD EPYC).", "Our DFT code, r²SCAN single point with density of states (5 atoms, 243 k-points, 1,944-point k-mesh for the density of states): 32 s on 4 vCPUs (Intel Xeon).", "Our DFT code, r²SCAN+SOC single point with density of states (5 atoms, 243 k-points, 1,944-point k-mesh for the density of states): 15 s on 16 vCPUs (Intel Xeon).", "Together these used 27 vCPU-minutes."]}}